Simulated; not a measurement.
{"formula": "Sr2SnN2", "space_group": "Cmce", "property": "band gap", "method": {"name": "HSE06, without phonons or spin–orbit coupling, but for the values that name the coupling", "program": "dft", "known_error": "In our tests HSE06 closed several narrow gaps, of up to 0.3 eV, and an optical one of 0.75 eV. A zero can also be false where the real crystal has a lower symmetry."}, "notes": ["The calculation keeps the crystal's symmetry, so it could miss a gap that needs orbitals or charges to order, or atoms to pair."], "caution": "The crystal's structure or ground state is in some doubt; see the notes after the results.", "structure": {"cell": {"a": 5.435, "b": 11.75, "c": 12.643}, "sites": [["Sr", "8f", 0, 0.0422, 0.1403], ["Sr", "8f", 0, 0.1414, 0.55], ["Sn", "8f", 0, 0.2433, 0.3153], ["N", "8f", 0, 0.0708, 0.3586], ["N", "8f", 0, 0.1553, 0.949]], "relaxed_in": "r²SCAN", "starting_structure": "a guess, made by putting other elements into another crystal's structure, and relaxing or resizing it with learned potentials"}, "values": {"band_gap_eV": 0.0, "band_gap_with_spin_orbit_eV": 0.0}, "ground_state": {"method": "r²SCAN", "program": "dft", "energy_above_hull_meV_per_atom": 5, "band_gap_eV": 0.0, "band_gap_with_spin_orbit_eV": 0.0, "magnetic_order": "none"}, "notes_on_the_results": {"notes": ["The valence and conduction bands overlap, by at least 0.03 eV.", "When HSE06 is made self-consistent with spin–orbit coupling, any gap is still under 0.05 eV.", "The remaining notes are on the crystal's structure and ground state.", "The crystal lies 5 meV per atom above another structure of this formula, one built by analogy with a form of Sr₂GeN₂, in space group P4_2/mbc.", "The ground state's bands, in r²SCAN, touch or overlap only slightly, and that functional can close a real gap."]}, "run_times": {"this_property": ["HSE06 single point with band energies (20 atoms, 75 k-points, bands at 9 k-points): 4.4 min on 32 vCPUs (AMD EPYC).", "HSE06+SOC single point with band energies (20 atoms, 75 k-points, bands at 1 k-point): 3.1 h on 16 vCPUs (AMD EPYC).", "Together these used 52 vCPU-hours."]}}